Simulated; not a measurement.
{"formula": "Pb2ZrTiO6", "space_group": "R3m", "property": "point defect", "of": {"defect": "H on O's site", "site": ["O", "9b", 0.1667, 0.8333, 0.2936]}, "method": {"name": "DD-RSH-CAM supercell at one k-point, with the atoms relaxed from where r²SCAN left them after a search in PBEsol, and corrected for its size, with r²SCAN's changes of energy in a larger supercell of 130 atoms", "program": "VASP 6.6.1, with our DFT code for the band gap and the permittivities, and pydefect 0.10.1 for the correction", "known_error": "This sort of defect wasn't checked systematically, but donors' levels deeper than 0.1 eV were 0.4 eV from measured ones on average, and anion vacancies' 0.2 eV; those tests had no larger supercell and no relaxation in the hybrid. This method failed a later check on impurities of many sorts, though it would have passed without the cases in Ge. It missed 6 of 24 measured levels, and we allowed at most a fifth. With each missed one put at a band edge, it was off by 19% of the gap on average, and a guess of mid-gap by 28%. That leaves out 82 more, which it hadn't settled or hadn't been run for. Of the 17 in hosts other than Ge it missed 3, and was off by 14%, against that guess's 25%."}, "notes": ["Only the nearest neighbours are listed, so longer bonds may be left out. An element's sites are numbered in the order in which the structure lists them.", "The remaining notes are on the crystal's structure and ground state.", "In a wide-gap oxide of Ti, V, Nb, Ta, Mo or W, the gap in r²SCAN is typically 0 to 15% below the measured edge of absorption, by our tests."], "caution": "The crystal's structure or ground state is in some doubt; see the notes after the results.", "structure": {"cell": {"a": 5.735, "c": 14.245}, "sites": [["Pb", "3a", 0, 0, 0], ["Pb", "3a", 0, 0, 0.4975], ["Zr", "3a", 0, 0, 0.7296], ["Ti", "3a", 0, 0, 0.2297], ["O", "9b", 0.1667, 0.8333, 0.2936], ["O", "9b", 0.1768, 0.8232, 0.7987]], "relaxed_in": "r²SCAN", "starting_structure": "a calculated one from the Materials Project"}, "values": {"host_band_gap_eV": 4.36, "stable_charges": [1, 0], "transition_levels": [{"charges": "+1/0", "above_valence_band_eV": 2.82, "below_conduction_band_eV": 1.53}], "capture_of_a_carrier": {"charge_before": 0, "captures": "hole", "zero_phonon_line_eV": 2.82, "relaxation_energy_eV": 1.14, "mean_phonon_energy_meV": 88, "huang_rhys_factor": null, "classical_barrier_to_nonradiative_capture_eV": 0.62, "emission_peak_if_radiative_eV": 1.68, "emission_width_at_300_K_eV": 0.77}}, "ground_state": {"method": "r²SCAN", "program": "our DFT code", "energy_above_hull_meV_per_atom": 31, "magnetic_order": "none"}, "notes_on_the_results": {"notes": ["Charges from +1 to −1 were calculated, in a supercell of 60 atoms whose images lie 10.0 Å apart. There, at one mean-value k-point, away from Γ, VASP relaxed 23 defect structures with PBEsol, and then, with r²SCAN, the best at each charge that the defect held. A relaxation stops, often at its first step in the second functional, once it is predicted to gain under 4 meV more in the first or 8 meV in the second, and that gain is counted. One that runs out of steps may have up to 50 meV left. The size correction (after Kumagai and Oba) uses a static permittivity of 30 to 171 by axis. Each of two sites of O had its own search through the charges. The numbers here are for the site O1, on which the defect costs least in r²SCAN, to within 0.05 eV, at a charge of 0.", "VASP then relaxed the perfect cell and three of the defect's structures in DD-RSH-CAM, on the same lattice. The perfect cell's atoms moved by up to 0.05 Å, which gained 0.11 eV, and the defect's structures were given the same moves beforehand. The valence-band top is the perfect cell's highest level, moved by r²SCAN's step from its k-point to the true top. The gap of 4.36 eV is DD-RSH-CAM's by our DFT code on r²SCAN's structure, less the 0.01 eV by which relaxing narrowed it at the cell's k-point. These values leave out spin–orbit coupling, which narrows the ground state's gap by 0.04 eV. DD-RSH-CAM's share of exact exchange falls from 100% at short range to 16% at long range, which is the inverse of the crystal's electronic permittivity, and is half way between at 0.3 Å. Where a band edge is made of d levels whose shell isn't full, DD-RSH-CAM's gap can be far too wide: by 1 to 3 eV in the monoxides from MnO to NiO (Liu et al., 2020, J. Phys.: Condens. Matter 32, 015502). In our tests it is 0.7 eV too wide in TiO₂, whose shell is empty, and in LiCoO₂, whose cobalt has no moment, it is 6.5 eV where HSE06 gives 4.2.", "With r²SCAN, VASP also relaxed the states that are stable or nearly so in a larger supercell, of 130 atoms whose images lie 12.8 Å apart, and corrected them likewise. That changed their energies by +0.04 eV at +1, 0.00 eV at 0 and +0.09 eV at −1. DD-RSH-CAM wasn't run in that cell, and its energies at those charges are given the same changes.", "As the Fermi level rises through the gap, the defect's charge goes from +1 to 0. (+1/0) lies 2.82 eV above the valence-band top and 1.53 eV below the conduction-band bottom. No negative state was found to be stable in the gap (though the crossing (0/−1) lies only 0.48 eV inside the conduction band).", "Counting from the valence-band top, the study from r²SCAN's energies, in HSE06's gap of 3.9 eV, has (+1/0) at 3.23 eV; (0/−1) unsettled at 3.68 eV. That puts (+1/0) 0.65 eV below HSE06's conduction-band bottom. That study's energy at a charge of 0 isn't plain r²SCAN's, whose self-interaction tends to spread a carrier. The trapped electron's energy is taken from its orbital, as calculated in the same structure without that carrier.", "At a charge of +1, it has 1 Ti at 2.16 Å, 1 Zr at 2.32 Å and 1 Pb at 2.33 Å, where O had 1 Ti at 1.87 Å, 1 Zr at 2.23 Å and 1 Pb at 2.44 Å. At a charge of 0, with one unpaired electron and 97% of the atoms' spin on one Ti, it has 1 Ti at 2.03 Å and 1 Zr at 2.29 Å, where O had 1 Ti at 1.87 Å and 1 Zr at 2.23 Å.", "At a charge of −1 it can rearrange, but the best such structure that was found misses being stable by 0.48 eV where it comes nearest: it has 1 Ti at 1.94 Å, 1 Pb at 2.21 Å and 1 Zr at 2.47 Å, where O had 1 Ti at 1.87 Å and 1 Zr at 2.23 Å, and lies 0.7 Å off the site.", "The defect's own relaxation in DD-RSH-CAM gained 0.07 eV at +1, 0.28 eV at 0 and 0.14 eV at −1. With self-interaction taken out, the study in r²SCAN traps an electron 0.65 eV from the conduction-band bottom, at a charge of 0. Methods can differ by half an eV or more on such a carrier, even on one structure.", "At a charge of 0 the defect can capture a hole from the valence-band top, which frees 2.82 eV. The atoms then move, by 10.8 amu^½ Å in mass-weighted distance, and give 1.14 eV to phonons, so the emission peaks at 1.68 eV. Of that relaxation, 0.32 eV is the correction for the cell's size, mostly for the ions' polarisation beyond it. The motion and its forces are only those within the cell. By the forces that set off that motion, the phonons' mean energy is 88 meV, and so the Huang–Rhys factor is 13. That makes the band 0.75 eV wide at half its height in the cold, and 0.77 eV at 300 K. The two states' parabolas cross 0.62 eV up, which is the classical barrier to capture without light. Any error in DD-RSH-CAM's gap passes into these energies. Stiff modes rule the phonons' mean energy, and far softer ones the atoms' motion, so that Huang–Rhys factor can't be trusted. This hybrid's light wasn't checked against measurement.", "The levels on the other site are only for information, and are from r²SCAN's energies in the first supercell, counted from HSE06's valence-band top. On O2 it costs 0.08 eV less in mid-gap, and has (+1/0) at 3.41 eV; (0/−1) at 3.60 eV.", "The functionals r²SCAN, HSE06 and DD-RSH-CAM agree that this defect can turn positive (a donor level), but not on whether it can also turn negative (an acceptor level): in r²SCAN it is stable at a charge of +1, 0 and −1; in HSE06 and DD-RSH-CAM at +1 and 0. A level counts here however deep it is, and needn't dope the crystal. The one level that can be compared is (+1/0): r²SCAN, HSE06 and DD-RSH-CAM put it 83%, 78% and 65% of the way up their gaps, and differ by 18% of the gap. Levels that aren't settled in r²SCAN are left out of this comparison, and the functionals may differ more on those. These results aren't independent: each hybrid starts from r²SCAN's structures and spins and tries no other charge, and r²SCAN takes HSE06's band edges.", "The remaining notes are on the crystal's structure and ground state.", "Another structure of this formula, one from the Materials Project in space group P4mm, lies 10 meV per atom below the crystal."]}, "run_times": {"this_property": ["Our DFT code, r²SCAN DFPT permittivity and Born charges with their ground state (10 atoms, 4×4×4 k-mesh, further k-points of its own for the field's response): 16 s on 4 vCPUs (AMD EPYC).", "Our DFT code, RPA@r²SCAN dielectric matrix at one q-point with its ground state (10 atoms, 4 k-points, 1,214 empty bands, 150 eV screening cutoff): 10 s on 16 vCPUs (AMD EPYC).", "Our DFT code, DD-RSH-CAM single point (10 atoms, 50 k-points): 21 s on 16 vCPUs (AMD EPYC).", "Our DFT code, DD-RSH-CAM's screened stand-in single point with band energies (10 atoms, 50 k-points, bands at 3 k-points): 44 s on 16 vCPUs (AMD EPYC).", "Our DFT code, r²SCAN single point (10 atoms, 4×4×4 k-mesh): 6 s on 4 vCPUs (AMD EPYC).", "Our DFT code, HSE06 single point with band energies (10 atoms, 50 k-points, bands at 3 k-points): 34 s on 16 vCPUs (AMD EPYC).", "Our DFT code, r²SCAN single point with band energies (10 atoms, 5×5×5 k-mesh, bands at 4 k-points): 7 s on 4 vCPUs (AMD EPYC).", "Our DFT code, r²SCAN DFPT Γ-point phonons, permittivity and Born charges with their ground state (10 atoms, 4×4×4 k-mesh, further k-points of its own for the field's response): 17 s on 16 vCPUs (AMD EPYC).", "Our DFT code, r²SCAN DFPT Γ-point phonons with their ground state (10 atoms, 320 k-points): 36 s on 16 vCPUs (AMD EPYC).", "pydefect, finite-size charge corrections, 34 runs: 2 to 4 s each on 4 vCPUs, summing to 76 s.", "Its runs, timed or not, include those on the perfect crystal, and the semilocal search for the defect's structures."]}}